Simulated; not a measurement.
{"formula": "KCaIrH6", "space_group": "F-43m", "property": "effective masses", "method": {"name": "r²SCAN without spin–orbit coupling or phonons, as the bare bands' conductivity masses, averaged over each edge's carriers at 300 K", "program": "The DFT code and BoltzTraP2 26.3.1"}, "notes": ["The distance to the next band is the least at one k-point, among the states within 0.1 eV of the edge.", "Spin–orbit coupling on its heavy atoms can change the masses markedly.", "Spin–orbit coupling splits a degenerate valence top, and in our tests on nine cubic crystals made the holes' density-of-states mass 1.8 times lighter.", "Values are capped at 50 mₑ. A heavier mass is only rough, and the interpolation's noise can make it far too light.", "The remaining notes are on the crystal's structure and ground state.", "The gap in r²SCAN is typically 20 to 30% too narrow, by our tests.", "With spin–orbit coupling a gap in r²SCAN is usually too narrow, so it needn't be nearer the real one than the gap without."], "caution": "Some of these results are doubtful; see the notes after them.", "values": {"electron_mass_mₑ": 0.61, "electron_density_of_states_mass_mₑ": 1.3, "effective_density_of_conduction_states_at_300_K_per_cm3": 3.5e+19, "conduction_bottom_at": "X", "distance_to_the_next_conduction_band_eV": 1.79, "hole_mass_mₑ": "over 50", "hole_density_of_states_mass_mₑ": "over 50", "valence_top_at": "X", "distance_to_the_next_valence_band_eV": 0.0}, "structure": {"cell": {"a": 7.52}, "sites": [["K", "4a", 0, 0, 0], ["Ca", "4b", 0.5, 0.5, 0.5], ["Ir", "4c", 0.25, 0.25, 0.25], ["H", "24g", 0.0276, 0.25, 0.25]], "relaxed_in": "r²SCAN", "starting_structure": "a calculated one, made by putting other elements into a structure from the Materials Project or the Crystallography Open Database and relaxing it with the learned potential PET-OMat"}, "ground_state": {"method": "r²SCAN", "program": "dft", "energy_above_hull_meV_per_atom": 54, "magnetic_order": "none"}, "notes_on_the_results": {"notes": ["Holes, whose edge lies at X: 87 mₑ in all directions. Their density-of-states mass, with all bands and valleys, is 79 mₑ. Two bands meet at the edge, to within 5 meV.", "With spin–orbit coupling the valence top is at W, so the holes' masses may differ from these.", "The remaining notes are on the crystal's structure and ground state.", "The crystal lies 54 meV per atom above another structure of this formula, one from our own calculations in space group P4/nmm."], "on_the_method": {"known_error": "We have no test on bands as narrow as its holes', whose masses depend strongly on the functional, and whose real carriers often hop as small polarons."}}, "run_times": {"this_property": ["r²SCAN single point with band energies, 4 runs (9 atoms, 5×5×5 k-mesh): from 5 s (bands at 29 k-points) to 6 s (bands at 55 k-points) on 4 vCPUs (AMD EPYC), summing to 22 s.", "r²SCAN single point with band energies, 2 runs (9 atoms, 5×5×5 k-mesh, bands at 320 k-points): 6 to 8 s each on 16 vCPUs (AMD EPYC).", "BoltzTraP2, band interpolation and Boltzmann transport (9 atoms, 4 bands, 140 irreducible k-points): 7 s on 4 vCPUs (AMD EPYC).", "Together these used 5.7 vCPU-minutes."]}}